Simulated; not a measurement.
{"step": "SiH3CH2CHCH2* → SiH2CH2CHCH2* + H*", "face": "NiSi(111)", "about": "Part of a network of reactions for the thermal atomic layer deposition of NiSi on itself. The slab was cut from the crystal at rev-vdW-DF2's lattice (a = 5.156, b = 3.364, c = 5.600 Å), and is 8.2 Å thick, with its lowest 57% of atoms held and Ni and Si outermost. In rev-vdW-DF2 it had the lowest surface energy, by only 1 to 3%, of 39 endings of 9 low-index faces that aren't polar, each in its smallest cell, at chemical potentials midway between those of the film's equilibria with its two neighbouring solids. In rev-vdW-DF2's tests of this slab with Cl, CO and an adatom, a finer k-mesh than the energies' moved an energy of adsorption by up to 0.01 eV (0.8%), a wider cell (where the site was the same) by 0.009 eV (0.7%), and more held layers by 0.03 eV (2.3%), where the percentages are of those energies' mean size.", "method": "Plane-wave PAW DFT in our DFT code. rev-vdW-DF2 made the structures and vibrations, from starts that learned potentials proposed, and r²SCAN+rVV10, optB88-vdW and RPBE are single points on those structures. optB88-vdW is close kin to rev-vdW-DF2, so their agreement shows little, and RPBE has no dispersion, so it binds large fragments too weakly. A star marks what is adsorbed. Each fragment is alone in its cell on a clean face, where a film that grows is crowded and rough. Energies are electronic, with no zero-point energy unless they say so. The slab is Ni42Si48, with its lowest 51 atoms held, in a cell of 1.16 nm² by 25 Å, with a dipole correction. Its k-mesh is 2×2 shifted for structures and 3×3 shifted for energies, which are extrapolated from a Gaussian smearing of 0.2 eV. Each energy had a search for lower electronic states. rev-vdW-DF2's also tested for a magnet, and the other methods have spin only where it found one. Wavenumbers are with the slab held still, so by the reduced mass the stretch of a bond to one of its atoms is too low, by up to about half where that atom is much the lighter. Reactants and products are each at their lowest found, and apart, from runs that aren't among those timed here. For a metal complex that any cycle doses, a whole silane, H2, O2, O3 and N2O, that is only among the forms in which it lands from the gas. Free molecules and solids were relaxed in rev-vdW-DF2 too, in cells and meshes of their own, and each method has one cutoff for them and the slab. Atoms count as bonded within 1.22 times the sum of their covalent radii plus 0.1 Å, and hollows of different stacking aren't told apart.", "search": "The learned potential PET-MAD began 18 scans and 40 guesses with the bonds half made, and refined the lowest, which it also tried at 24 other places. Another learned potential climbed from 32 copies of the lowest tops. DFT tried 3 of the lowest paths, and a lower one may exist. Moves between sites and conformers are taken to be faster than the step. One calculator jumped between all these structures, which is the likely cause of any warning on its trajectory's energy.", "known_errors": ["Against 15 barriers of small molecules on Ru, Rh, Ir and NiAl, derived from measurements (three are those of functionals that match molecular beams, one of them RPBE), the mean absolute error was 0.41 eV (46% of the mean size) in rev-vdW-DF2, 0.50 (55%) in r²SCAN+rVV10, 0.35 (39%) in optB88-vdW and 0.16 (18%) in RPBE. On average rev-vdW-DF2 put the 7 from the gas 0.56 eV (77%) too low, the 5 splittings on the surface 0.29 eV (31%) too low and the 3 recombinations 0.28 eV (22%) too high. In rev-vdW-DF2, 29 differences between them of over 0.2 eV (0.87 on average) were 58% off, and 86% had the right sign. So rev-vdW-DF2 missed our pass mark (0.2 eV and 25%, with differences under 50% off and 85% right in sign). RPBE met it. Trends between faces are barely tested. No measured case had a halogen, a precursor or a large ligand, or was on Mo or a silicide.", "A random 162 steps were searched again on PET-MAD alone, about three times as hard and from another seed. In rev-vdW-DF2 its top was over 0.1 eV lower (about 14% of a typical barrier) in 24, and that much higher in 11. Only 10 of the lower ones were converged saddles that lead to the products, and those were at most 0.5 eV lower.", "As a test of the program alone, VASP made r²SCAN+rVV10 single points on the same structures for 1099 steps of smaller fragments without spin. Its barriers differed from our DFT code's by a mean 0.004 eV (0.6% of their mean size), and by at most 0.03."], "outcome": "The top is a saddle that was converged on DFT's forces, with a negative curvature along its mode. DFT relaxations from its two sides gave the structures before and after it. Those could stop at 0.05 eV/Å, so either may be a shelf and no true minimum.", "top_above_the_reactants_eV": {"rev-vdW-DF2": 0.19, "r²SCAN+rVV10": 0.11, "optB88-vdW": 0.32, "RPBE": 0.4, "range": "0.29 eV, 114% of their mean size (0.21 eV without RPBE)"}, "top_above_the_free_molecule_eV": {"rev-vdW-DF2": -1.54, "r²SCAN+rVV10": -1.85, "optB88-vdW": -1.44, "RPBE": -0.33, "range": "1.52 eV, 118% of their mean size (0.41 eV without RPBE)", "signs": "agree"}, "reaction_energy_eV": {"rev-vdW-DF2": -0.97, "r²SCAN+rVV10": -1.14, "optB88-vdW": -0.87, "RPBE": -0.8, "range": "0.34 eV, 36% of their mean size (0.27 eV without RPBE)", "signs": "agree"}, "rates": {"about": "By transition-state theory, at kT/h over the highest in free energy of the top and the two sides, with no tunnelling, diffusion or count of equivalent paths. Where two fragments meet, a constant is per site, and is to be multiplied by both coverages. The adsorbate's atoms vibrate harmonically on a rigid slab, with imaginary modes and those under 50 cm⁻¹ raised to that, which understates the entropy of what is loosely bound.", "°C": [200, 300, 400], "forward": {"rev-vdW-DF2_zero_point_change_to_the_top_eV": -0.01, "rev-vdW-DF2_prefactor_over_the_top_at_300_°C_per_s": "4.7e+11", "log10_rate_constant_per_s": {"rev-vdW-DF2": [9.8, 10.1, 10.3], "r²SCAN+rVV10": [10.6, 10.8, 10.9], "optB88-vdW": [8.5, 9.0, 9.4], "RPBE": [7.5, 8.2, 8.7], "range": [3.1, 2.6, 2.2], "range_without_RPBE": [2.1, 1.8, 1.5]}}, "backward": {"rev-vdW-DF2_zero_point_change_to_the_top_eV": 0.0, "rev-vdW-DF2_prefactor_over_the_top_at_300_°C_per_s": "4.2e+12", "log10_rate_constant_per_s": {"rev-vdW-DF2": [0.2, 2.4, 3.9], "r²SCAN+rVV10": [-0.7, 1.6, 3.2], "optB88-vdW": [0.0, 2.2, 3.7], "RPBE": [-0.2, 2.0, 3.6], "range": [0.9, 0.8, 0.7], "range_without_RPBE": [0.9, 0.8, 0.7]}}, "from_the_gas": {"about": "Of an ideal gas that is trapped at every collision, and then either leaves or takes this step, on 15 sites a nm².", "collisions_per_site_and_s_at_10_Pa": [9500.0, 8600.0, 8000.0], "log10_chance_per_collision": {"rev-vdW-DF2": [0.0, 0.0, 0.0], "r²SCAN+rVV10": [0.0, 0.0, 0.0], "optB88-vdW": [0.0, 0.0, 0.0], "RPBE": [-3.8, -4.3, -4.7], "range": [3.8, 4.3, 4.7], "range_without_RPBE": [0.0, 0.0, 0.0]}}}, "in_rev-vdW-DF2": {"apart": {"SiH3CH2CHCH2*": "C to 1 Si (×2)", "SiH2CH2CHCH2*": "C to 1 Si (×2); Si to 1 Ni and 1 Si", "H*": "H to 1 Si"}, "along_the_path": {"before": {"eV_against_the_top_on_the_structures_mesh": -0.16, "parting_Si9–H12_Å": 1.49, "bonded": "C to 1 Si (×2)"}, "top": {"eV_against_the_top_on_the_structures_mesh": 0.0, "parting_Si9–H12_Å": 1.64, "bonded": "C to 1 Si (×2); Si to 1 Ni; H to 1 Ni"}, "after": {"eV_against_the_top_on_the_structures_mesh": -0.5, "parting_Si9–H12_Å": 3.35, "bonded": "C to 1 Si (×2); Si to 1 Ni; H to 1 Ni and 1 Si"}}, "at_the_top": {"bonds_to_the_slab_Å": {"C1–Si(s)": [1.93], "C4–Si(s)": [1.96], "Si9–Ni(s)": [2.62], "H12–Ni(s)": [1.56]}, "own_bonds_Å": {"C1–C4": 1.53, "C4–C6": 1.54, "C6–Si9": 1.9, "Si9–H10": 1.5, "Si9–H11": 1.49, "Si9–H12": 1.64}, "bader_charge_e": -1.14, "bader_charges_e": {"C1": -0.63, "C4": -0.55, "C6": -0.68, "Si9": 2.5}, "work_function_eV": {"clean": 4.92, "with_it": 4.37}, "d_band_centre_of_the_bonded_atoms_when_clean_eV": -1.9, "largest_move_of_a_slab_atom_Å": 0.67, "wavenumbers_cm-1": "61i 80 137 171 191 321 368 440 452 470 560 584 686 701 735 807 911 929 982 1020 1042 1084 1144 1153 1195 1279 1378 1385 1693 2105 2160 2834 2907 2922 2961 2974", "structure_Å": "C1 0.00 0.00 1.76; H2 0.57 -0.44 2.59; H3 -0.11 1.08 1.96; C4 -1.37 -0.66 1.60; H5 -1.23 -1.76 1.68; C6 -2.47 -0.24 2.60; H7 -2.12 -0.39 3.64; H8 -2.71 0.83 2.48; Si9 -4.00 -1.32 2.32; H10 -3.90 -2.54 3.18; H11 -5.32 -0.68 2.61; H12 -3.61 -2.22 1.01; Si(s) 0.95 -0.12 0.09; Si(s) -2.04 -0.40 -0.23; Ni(s) -4.30 -1.66 -0.27"}}, "notes": ["SiH3CH2CHCH2* is taken as it lands from the gas, with no full bond from its Si to the slab. A form with one may be much lower, and may be the one in which it lands on another face."], "run_times": ["a search for a fragment's poses with the learned potential PET-MAD (102 atoms): 920 s on 16 vCPUs (AMD EPYC).", "a search for a step's saddles with the learned potential PET-MAD (102 atoms): 1,659 s on 16 vCPUs (AMD EPYC).", "rev-vdW-DF2 search for a saddle and its ends in our DFT code, with the learned potential PET-MAD choosing the steps (102 atoms): 1,174 s on 16 vCPUs (AMD EPYC).", "rev-vdW-DF2 relaxation of a slab in our DFT code (90 atoms): 40 s on 16 vCPUs (AMD EPYC).", "rev-vdW-DF2 single point on a slab in our DFT code, with a search for lower electronic states, 3 runs (90 to 102 atoms): 27 to 454 s each on 16 vCPUs (AMD EPYC).", "r²SCAN+rVV10 single point on a slab in our DFT code, with a search for lower electronic states, 2 runs (90 to 102 atoms): 126 to 244 s each on 16 vCPUs (AMD EPYC).", "optB88-vdW single point on a slab in our DFT code, with a search for lower electronic states, 2 runs (90 to 102 atoms): 44 to 71 s each on 16 vCPUs (AMD EPYC).", "RPBE single point on a slab in our DFT code, with a search for lower electronic states, 2 runs (90 to 102 atoms): 29 to 83 s each on 16 vCPUs (AMD EPYC).", "searches for saddles and their ends with a learned potential, and not DFT (102 atoms): 21 s on one shared H100.", "rev-vdW-DF2 force constants of an adsorbate by finite differences in our DFT code, 2 runs (102 atoms): 713 to 907 s each on 16 vCPUs (AMD EPYC)."]}